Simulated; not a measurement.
{"material": "amorphous LaAlO₃", "defect": "Al vacancy", "method": "These results are calculated by density functional theory, in the hybrid HSE06 unless a key names another functional. The film is modelled by 6 periodic cells, with no surface, which were chosen from 8 for a low energy and a wide gap. First the learned potential PET-MAD-S 1.6 quenched them from the melt at about 60 K/ps, with springs to keep hot anions from pairing. r²SCAN then aged each by keeping whichever of over 100 local disturbances lowered it, and r²SCAN+rVV10 relaxed it to zero stress. Plain r²SCAN then relaxed its atoms once more. Each site is a random Al atom of a cell. The film only relaxes about the defect, and isn't melted or annealed with it. The search can move the defect by a bond or more, and to another place at each charge. Our plane-wave PAW DFT code relaxed each charge at fixed volume and spin, first in r²SCAN (500 eV) from distorted starts and from the neighbouring charges' structures, and then in HSE06 (450 eV) from the best of those, at the k-point (¼, ¼, ¼), with Γ too for the band edges. Spin–orbit coupling and zero-point motion are left out. Charged cells have Kumagai and Oba's correction, and vertical levels that of Gake et al., both in our own code, with the film's dielectric constants from perturbation theory in r²SCAN, at Γ in one to three of its cells.", "known_error": "In our tests, mostly on vacancies, H and main-group guests in oxides and nitrides, a site's thermodynamic level in HSE06 moved by 0.05 eV in VASP at the same structures (root mean square), by 0.2 in a cell four times as large, and by 0.2 with 60% more starts, which moved a mean of six sites by 0.1. Most hardly moved, and a few by 1 eV or more. Those starts moved HSE06's vertical levels by 0.4 eV, and formation energies in both HSE06 and r²SCAN by 0.2, apart from two sites in Si₃N₄. Where we compared them, HSE06's gaps of such cells lay from about 1.5 eV under measured ones (SiO₂ and AlN) to about 1 over (Nb₂O₅), so whether a level near an edge is in a real film's gap isn't settled.", "check_against_measurements": "In HSE06, eleven vertical levels in amorphous oxides were 0.9 eV from measured absorption, photoemission and detrapping energies (root mean square), which misses our bar of 0.6, though an absorption also has the attraction that these leave out. The error in a change was 1.2 eV, against 2.1 for predicting none. HSE06's thermodynamic levels in two silicate glasses failed against redox potentials in melts: under 80% of pairs were in order, and changes were worse than predicting none. A melt compensates each charge and these cells don't, and the errors follow the defect's charge, by about 1 eV for each unit.", "definitions": "A level is the Fermi level at which two relaxed charges are equal in energy, whatever barrier lies between them. A vertical level keeps the atoms of its first charge, and has no attraction between electron and hole. Each method's edges are its own highest filled and lowest empty levels of the same cell with nothing added. They can be tail states, and they and the film's own traps can lie on the miscoordinated atoms that a fast quench leaves. U is the level at which a charge gains an electron less that at which it loses one. It is given only at sites where every carrier is on or beside the defect, so its mean needn't be the difference of the mean levels. A carrier counts as spread if under about half of it lies in a sphere of 15 atoms' volume. So small a cell can't hold a shallow, hydrogen-like state. A state with no unpaired electron is spin-restricted. Each method has its own state of each charge, which is the lowest that it found, except that one with a spread carrier has to be 0.7 eV lower to count, and one with a carrier trapped elsewhere 0.5 eV. Charges that weren't tried can be lower, as the film itself can trap further carriers. A bond is any contact within 0.45 Å of the covalent radii's sum that no third atom bridges at over 80°. Formation energies have the Fermi level at the method's own valence edge, and exchange atoms with fcc Al. They leave out what the glass itself gained, where undoing the defect shows a gain. An atom's spin or share is that in its Voronoi cell.", "charges_tried": ["−1", "−2", "−3"], "site": "6 of 6", "place_angstrom": [0.38, 6.06, 7.49], "bonds_of_the_Al_that_was_there_in_r2scan": "O at 1.78, O at 1.80, O at 1.85, O at 1.91, O at 1.98 Å", "the_host_cells_atoms_by_number_of_bonds_in_r2scan": {"Al": {"4": 16, "5": 5}, "La": {"6": 9, "7": 7, "8": 5}, "O": {"3": 21, "4": 41, "5": 1}}, "structure_before_relaxing_made_from_the_r2scan_host": {"lattice_angstrom": [[11.279, -0.109, -0.594], [-0.114, 11.239, 0.121], [-0.589, 0.108, 11.997]], "positions_angstrom": {"Al1": [9.94, 8.57, 10.46], "Al2": [1.31, 3.86, 5.98], "Al3": [10.45, 3.43, 3.3], "Al4": [5.85, 9.24, 1.19], "Al5": [0.14, 8.69, 5.21], "Al6": [9.59, 3.07, 6.33], "Al7": [3.1, 6.09, 8.29], "Al8": [7.46, 5.96, 12.18], "Al9": [9.51, 1.26, 1.74], "Al10": [6.97, 2.63, 9.95], "Al11": [7.73, 1.95, 4.01], "Al12": [1.02, 6.56, 10.64], "Al13": [4.09, 8.03, -1.28], "Al14": [3.2, 5.83, 5.51], "Al15": [5.57, 4.39, 4.13], "Al16": [6.9, 6.48, 2.33], "Al17": [8.65, 10.23, 0.07], "Al18": [3.39, 0.26, 1.31], "Al19": [2.9, 1.43, 7.67], "Al20": [5.07, 5.32, 10.15], "La21": [3.29, 6.24, 1.86], "La22": [3.0, 9.24, 7.44], "La23": [2.47, 3.36, 10.62], "La24": [6.49, 8.39, 9.4], "La25": [5.67, 3.47, 7.23], "La26": [9.36, 8.52, 7.25], "La27": [5.06, 0.09, 10.19], "La28": [9.08, 5.77, 5.07], "La29": [-0.38, 6.76, 2.0], "La30": [3.41, 9.26, 3.7], "La31": [6.19, -0.03, 6.46], "La32": [8.96, 0.56, 8.91], "La33": [5.91, 2.95, 1.12], "La34": [8.55, 9.72, 3.63], "La35": [10.47, 3.39, 11.4], "La36": [0.28, 0.66, 5.88], "La37": [0.44, 10.24, 2.09], "La38": [1.14, 11.13, 10.22], "La39": [2.35, 2.95, 2.93], "La40": [5.87, 7.34, 5.69], "La41": [8.49, 5.42, 9.06], "O42": [10.05, 6.24, 7.57], "O43": [7.8, 10.11, 7.71], "O44": [4.28, 4.52, 11.52], "O45": [10.02, 9.05, 0.05], "O46": [1.57, 4.68, 1.62], "O47": [5.45, 8.87, -0.49], "O48": [0.56, 2.77, 4.67], "O49": [4.42, 1.54, 6.82], "O50": [6.34, 4.17, 9.41], "O51": [10.55, 2.68, 1.72], "O52": [10.29, 0.15, 2.89], "O53": [5.69, 7.78, 2.22], "O54": [6.78, 5.72, 3.92], "O55": [6.08, 1.93, 11.24], "O56": [4.24, 6.98, 9.54], "O57": [7.68, 0.33, 4.65], "O58": [6.68, 1.51, 8.58], "O59": [2.32, 4.55, 4.65], "O60": [10.34, 9.75, 5.46], "O61": [2.46, 0.36, 2.83], "O62": [4.8, 9.48, 5.58], "O63": [2.11, 10.65, 0.44], "O64": [2.74, 9.44, 9.84], "O65": [7.03, 6.85, 7.61], "O66": [8.15, 7.94, 5.11], "O67": [3.2, 1.43, 9.42], "O68": [1.76, 11.21, 7.68], "O69": [3.74, 1.91, 0.81], "O70": [6.9, 5.05, 1.28], "O71": [7.93, 1.84, 2.27], "O72": [5.0, 10.03, 8.38], "O73": [-0.17, 7.5, 11.46], "O74": [1.76, 8.05, 2.31], "O75": [3.71, 7.02, 6.89], "O76": [9.73, 0.44, 0.22], "O77": [6.35, 2.88, 4.53], "O78": [10.95, 4.28, 6.1], "O79": [9.6, 5.23, -0.3], "O80": [10.29, 5.15, 3.21], "O81": [9.19, 2.9, 4.52], "O82": [7.48, 9.91, 1.35], "O83": [4.47, 4.18, 2.79], "O84": [6.51, 6.32, 10.75], "O85": [10.36, 9.87, 9.31], "O86": [1.48, 6.78, 8.87], "O87": [7.29, 10.44, 10.52], "O88": [0.49, 1.96, 10.84], "O89": [10.61, 8.47, 3.05], "O90": [1.66, 9.57, 5.23], "O91": [8.7, 2.83, 9.94], "O92": [10.01, 1.5, 6.92], "O93": [2.48, 7.03, 11.57], "O94": [4.65, 10.42, 1.75], "O95": [8.7, 7.77, 9.56], "O96": [3.88, 4.6, 8.82], "O97": [0.07, 7.25, 6.17], "O98": [4.83, 4.97, 5.63], "O99": [0.63, 4.86, 10.64], "O100": [8.22, 4.0, 6.88], "O101": [8.39, 7.03, 1.53], "O102": [3.68, 6.97, 4.21], "O103": [1.99, 5.31, 6.94], "O104": [1.78, 2.51, 6.96]}}, "gap_in_hse06_ev": 5.2, "gap_in_r2scan_ev": 4.15, "levels": [{"charges": "−1/−2", "above_valence_edge_in_hse06_ev": 2.77, "below_conduction_edge_in_hse06_ev": 2.43, "above_valence_edge_in_r2scan_ev": 1.84}, {"charges": "−2/−3", "above_valence_edge_in_hse06_ev": 1.49, "below_conduction_edge_in_hse06_ev": 3.72, "above_valence_edge_in_r2scan_ev": 0.82}, {"charges": "−1/−3", "above_valence_edge_in_hse06_ev": 2.13, "below_conduction_edge_in_hse06_ev": 3.07, "above_valence_edge_in_r2scan_ev": 1.33}], "vertical_levels": [{"from_charge": "−2", "to_charge": "−3", "above_valence_edge_in_hse06_ev": 3.17, "below_conduction_edge_in_hse06_ev": 2.04}, {"from_charge": "−3", "to_charge": "−2", "above_valence_edge_in_hse06_ev": 0.31, "below_conduction_edge_in_hse06_ev": 4.89}], "u_by_charge_in_hse06_ev": {"−2": -1.28}, "states_in_hse06": [{"charge": "−1", "unpaired_electrons": 0, "carriers": "on or beside the defect", "lowest_of_the_charges_tried_at_fermi_levels": "below 2.13 eV", "formation_energy_in_r2scan_ev": 10.77, "correction_included_in_hse06_ev": 0.22, "new_bonds_between_anions": ["O42–O65 at 1.44 Å"], "other_minima": [{"uncorrected_energy_over_this_in_hse06_ev": 0.57, "unpaired_electrons": 0}], "unpaired_electrons_tried_in_either_method": [0, 2], "starts": {"HSE06": 2, "r²SCAN": 18}, "largest_force_ev_per_angstrom": 0.023, "relaxed_positions_of_atoms_that_moved_over_0.15_angstrom": {"Al2": [1.23, 4.01, 6.07], "Al5": [0.0, 8.75, 5.23], "Al12": [1.19, 6.67, 10.66], "La22": [2.93, 9.13, 7.57], "La26": [9.41, 8.65, 7.15], "La28": [9.24, 5.87, 4.95], "La30": [3.29, 9.21, 3.79], "La34": [8.49, 9.85, 3.61], "La35": [10.6, 3.46, 11.44], "La41": [8.46, 5.26, 9.11], "O42": [7.95, 6.59, 7.03], "O46": [1.68, 4.51, 1.56], "O53": [5.68, 7.64, 2.08], "O56": [4.47, 7.02, 9.63], "O60": [10.27, 9.92, 5.4], "O64": [2.86, 9.63, 9.97], "O65": [6.74, 6.41, 7.8], "O66": [7.99, 8.14, 4.93], "O70": [7.04, 4.95, 1.28], "O78": [10.78, 4.23, 5.97], "O84": [6.68, 6.26, 10.75], "O86": [1.89, 7.15, 9.09], "O90": [1.62, 9.38, 5.38], "O93": [2.6, 7.11, 11.7], "O94": [4.58, 10.28, 1.79], "O95": [8.84, 7.64, 9.36], "O97": [-0.49, 7.43, 6.26], "O99": [0.75, 4.97, 10.62], "O100": [8.16, 3.8, 7.04], "O103": [2.15, 5.28, 6.94]}}, {"charge": "−2", "unpaired_electrons": 1, "carriers": "on or beside the defect", "formation_energy_in_r2scan_ev": 12.61, "correction_included_in_hse06_ev": 0.65, "atoms_with_most_spin": [{"atom": "O42", "spin": 0.76, "from_where_the_vacancy_was_made_angstrom": 1.9, "bonds": "La at 2.31, La at 2.38, La at 2.46 Å"}, {"atom": "O97", "spin": 0.17, "from_where_the_vacancy_was_made_angstrom": 2.0, "bonds": "Al at 1.72, La at 2.28, La at 2.58 Å"}], "other_minima": [{"uncorrected_energy_over_this_in_hse06_ev": -0.17, "unpaired_electrons": 1, "carriers": "some trapped elsewhere in the film"}], "unpaired_electrons_tried_in_either_method": [1], "starts": {"HSE06": 3, "r²SCAN": 15}, "largest_force_ev_per_angstrom": 0.016, "relaxed_positions_of_atoms_that_moved_over_0.15_angstrom": {"Al6": [9.48, 2.98, 6.21], "Al12": [1.19, 6.68, 10.66], "La22": [2.93, 9.13, 7.6], "La28": [9.28, 5.8, 5.07], "O42": [9.91, 6.26, 7.4], "O48": [0.62, 2.7, 4.55], "O56": [4.45, 7.05, 9.63], "O57": [7.54, 0.29, 4.6], "O60": [10.27, 9.88, 5.42], "O64": [2.86, 9.63, 9.99], "O71": [7.86, 1.72, 2.17], "O77": [6.29, 2.84, 4.39], "O78": [10.8, 4.06, 5.83], "O81": [9.14, 2.75, 4.39], "O86": [1.86, 7.14, 9.08], "O90": [1.63, 9.47, 5.36], "O93": [2.59, 7.13, 11.7], "O97": [-0.34, 7.38, 6.2], "O99": [0.8, 4.97, 10.66], "O103": [2.12, 5.23, 6.92]}}, {"charge": "−3", "unpaired_electrons": 0, "lowest_of_the_charges_tried_at_fermi_levels": "above 2.13 eV", "formation_energy_in_r2scan_ev": 13.43, "correction_included_in_hse06_ev": 1.25, "unpaired_electrons_tried_in_either_method": [0], "starts": {"HSE06": 2, "r²SCAN": 13}, "largest_force_ev_per_angstrom": 0.021, "relaxed_positions_of_atoms_that_moved_over_0.15_angstrom": {"Al5": [0.07, 8.84, 5.13], "Al6": [9.44, 2.95, 6.17], "Al7": [2.95, 6.07, 8.22], "Al11": [7.65, 1.89, 3.85], "Al12": [1.17, 6.69, 10.64], "La22": [2.94, 9.14, 7.58], "La26": [9.54, 8.53, 7.2], "La28": [9.42, 5.89, 5.09], "La35": [10.54, 3.52, 11.37], "O42": [9.52, 6.29, 7.3], "O48": [0.6, 2.72, 4.53], "O56": [4.39, 7.07, 9.63], "O57": [7.51, 0.32, 4.58], "O60": [10.27, 9.9, 5.37], "O64": [2.84, 9.64, 9.96], "O65": [6.69, 6.66, 7.76], "O66": [8.07, 8.05, 5.17], "O71": [7.88, 1.71, 2.12], "O77": [6.25, 2.86, 4.17], "O78": [10.79, 4.04, 5.85], "O80": [10.4, 5.12, 3.06], "O81": [9.13, 2.76, 4.34], "O86": [1.8, 7.15, 9.05], "O89": [10.57, 8.6, 2.96], "O93": [2.56, 7.16, 11.69], "O97": [-0.16, 7.46, 6.07], "O99": [0.79, 4.98, 10.63], "O100": [8.02, 3.73, 6.83], "O103": [2.12, 5.2, 6.92]}}]}